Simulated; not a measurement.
{"formula": "Y6Ir2Sn", "space_group": "Immm", "property": "optical response and colour of a metal", "method": {"name": "r²SCAN", "program": "dft", "known_error": "In our tests on 21 metals, its reflectance near 633 nm missed the measured one by 4 percentage points in the median, but by 19 to 28 in copper, TiN and AuAl₂, and in an earlier test by 38 in VN."}, "notes": ["The spectrum is that of independent particles, without local fields or spin–orbit coupling. The free electrons' damping isn't calculated, but taken as 0.1 eV. The transitions between bands are smeared by 0.1 eV, and their lifetimes, which would smooth peaks and dips, are left out.", "A reflectance is a flat surface's at normal incidence, and the colour is that of its mirror reflection in daylight. They and ε are means over polarisations. The film is free-standing and has that mean ε, and the sunlight is AM1.5G. The sphere is far smaller than the wavelength, and a value for a range is a mean over photon energy.", "The lowest plasmon is taken as the first energy at which ε₁ rises through zero with an ε₂ under 2, or under 5 if that zero is sharp. The strongest peak of energy loss can lie far higher. Over 8 eV ε₁ often grazes zero, so the plasmon can be many eV wide, and another zero could have counted. Its energy hasn't been tested against measurement."], "values": {"unscreened_plasma_energy_of_free_electrons_eV": 1.7, "least_unscreened_plasma_energy_over_polarisations_eV": 1.41, "polarisation_of_plasmon_and_onset": "along a", "lowest_plasmon_eV": 13.14, "interband_onset_eV": null, "reflectance_percent": {"450 nm": 47, "550 nm": 51, "633 nm": 52, "650 nm": 52}, "permittivity_at_633_nm": {"ε1": 1.2, "ε2": 19}, "interband_ε2": {"0.5 eV": 52, "0.75 eV": 41, "1 eV": 29, "1.25 eV": 28, "1.5 eV": 23, "2 eV": 19, "3 eV": 12, "5 eV": 7.2}, "colour_CIELAB": {"L*": 77, "a*": -1, "b*": 4, "C*": 4}, "sunlight_absorbed_by_an_opaque_piece_percent": 47, "daylight_through_a_10_nm_film_percent": 26, "width_of_hyperbolic_range_eV": 0.0, "absorption_of_a_small_sphere_in_water_um2_per_um3": {"400 to 700 nm": 17, "700 to 1350 nm": 5.5}, "mean_interband_ε2_from_800_to_2500_nm": 34}, "structure": {"cell": {"a": 9.516, "b": 9.699, "c": 10.307}, "sites": [["Y", "8l", 0, 0.2938, 0.2371], ["Y", "8m", 0.1885, 0, 0.1705], ["Y", "8n", 0.2831, 0.3184, 0], ["Ir", "4g", 0, 0.165, 0], ["Ir", "4i", 0, 0, 0.3732], ["Sn", "2b", 0, 0.5, 0.5], ["Sn", "2d", 0.5, 0, 0.5]], "relaxed_in": "r²SCAN", "starting_structure": "a calculated one from the Alexandria database"}, "ground_state": {"method": "r²SCAN", "program": "dft", "energy_above_hull_meV_per_atom": 44, "magnetic_order": "none"}, "notes_on_the_results": {"notes": ["The free electrons' plasma energy is 1.70 eV (1.9 along a, 1.4 along b and 1.8 along c). The plasmon is given for light polarised along a, where the crystal conducts best. That polarisation's ε₁ first rises through zero at 1.01 eV, but with an ε₂ of 21 that is too damped to count as a plasmon. The lowest zero that is sharp, or has little loss, is the plasmon at 13.14 eV.", "For light polarised along a, the ε₂ of the transitions between bands is already over 1 at 0.3 eV, the lowest energy that is looked at, so no onset is given. A clear window, in which it stays under 1 just above the plasmon, is looked for only where the plasmon lies under 5 eV.", "At 633 nm, by axis, ε is 6.2 + 17i along a, −0.19 + 16i along b and −2.5 + 25i along c. Depending on the polarisation, it reflects 46% along a, 50% along b and 59% along c, a contrast of 13 points.", "The absorption of a small sphere of it in water has no strong, clear peak between 0.5 and 5 eV, but rises to 72 μm² per μm³ by 5 eV. The sphere's plasmon needs ε₁ near −3.5 and a small ε₂.", "From 1.30 eV to 3.94 eV, ε₁ is negative for one polarisation and positive for another, and that is the widest of several such stretches. But to count as hyperbolic it has to be larger in size than ε₂ in both, and no such range is 0.05 eV wide. Within that stretch it comes nearest at 2.16 eV, where ε is 3.0 + 18i along a, 1.4 + 14i along b and −3.4 + 21i along c."]}, "run_times": {"this_property": ["r²SCAN single point with independent-particle optics (18 atoms, 5×5×5 k-mesh, 325 bands, k·p interpolation between the k-points): 2.8 min on 16 vCPUs (Intel Xeon)."]}}